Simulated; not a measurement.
{"formula": "CrThSe3", "space_group": "Pnma", "property": "a calculation that gave no result", "of": {"calculation": "magnetocrystalline anisotropy", "settings": {"functional": "r2SCAN", "self-consistent": false}}, "method": {"name": "magnetocrystalline anisotropy, for the crystal as relaxed in r²SCAN", "program": "dft"}, "notes": ["The remaining notes are on the crystal's structure and ground state.", "r²SCAN can choose the wrong magnetic order, or give one to a crystal that really has none.", "r²SCAN puts the magnetic metals Cr, Fe and Co too low in energy beside many of their compounds, so this crystal's energy above the hull may be too high."], "caution": "The crystal's structure or ground state is in some doubt; see the notes after the results.", "structure": {"cell": {"a": 7.791, "b": 9.353, "c": 6.545}, "sites": [["Cr", "4a", 0, 0, 0], ["Th", "4c", 0.1213, 0.25, 0.448], ["Se", "4c", 0.4587, 0.25, 0.6428], ["Se", "8d", 0.1677, 0.5579, 0.6714]], "relaxed_in": "r²SCAN", "starting_structure": "a calculated one from the Materials Project"}, "ground_state": {"method": "r²SCAN", "program": "dft", "energy_above_hull_meV_per_atom": 3, "magnetic_order": "ferromagnetic"}, "notes_on_the_results": {"notes": ["The anisotropy is not settled, since spin–orbit coupling cants the spins or mixes the levels too strongly for second variation to hold. Second variation gives K = 0.091 MJ/m³, which isn't given as a value. Spin–orbit coupling is added to the collinear state by second variation. In r²SCAN the spin moments within atomic spheres are Cr 3.46, Th 0.08, Se1 −0.05 μB. The net spin moment gives μ₀M = 0.39 T. Without spin–orbit coupling, and on a rough k-mesh, the gap is about 0.4 eV. The finest k-mesh has 288 points, with 254 empty bands and a smearing of 0.05 eV.", "The remaining notes are on the crystal's structure and ground state.", "Learned potentials relaxed some other structures of this formula and put them higher, and DFT didn't calculate them, so one may still be lower.", "Without a U, the gap in r²SCAN of a compound with moments on an open d shell can be several times too narrow."]}, "run_times": {"this_calculation": ["r²SCAN single point with force-theorem magnetic anisotropy, 2 runs (20 atoms, 36 k-points, spin-polarised): 96 s and 6.6 min (288-point k-mesh for the non-self-consistent bands) on 16 vCPUs (AMD EPYC).", "pymatgen, Ewald sums of magnetic dipoles: 1 s on 4 vCPUs (AMD EPYC).", "Together these used 2.2 vCPU-hours."]}}